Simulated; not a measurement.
{"material": "amorphous La₇₃Hf₂₇ oxide", "nominal_atomic_percent": {"Hf": 10.25, "La": 27.7, "O": 62.05}, "how_its_cells_were_made": "The learned potential PET-MAD-S 1.6 cooled 6 melts of about 101 atoms (starting temperature 4000 to 4500 K) at 89 to 99 K/ps, with its pressure corrected to DFT's, to 45% of their starting temperature, and then to 300 K in a few ps. VASP, in r²SCAN+rVV10 without spin, then relaxed each glass's atoms and volume at 0 K. Springs kept the hot anions from pairing. So fast a quench leaves more disorder than a real glass has, and the composition may really crystallise or unmix.", "cell": "Number 6 of 6. One cell's values scatter about the glass's.", "atoms_in_the_cell": {"Hf": 10, "La": 28, "O": 62}, "structure": {"method": "A learned potential's quench, last relaxed in r²SCAN+rVV10 by our DFT code.", "cubic_cell_side_angstrom": 11.687, "positions_angstrom": {"Hf": [[1.9, 10.61, 4.73], [6.94, 11.27, 7.52], [9.3, 8.76, 0.26], [9.34, 9.08, 8.01], [1.69, 1.91, 5.5], [3.22, 11.41, 1.96], [6.84, 8.87, 9.93], [3.34, 6.07, 2.01], [10.15, 3.06, 0.48], [6.95, 3.12, 0.09]], "La": [[4.46, 2.86, 2.41], [9.94, 0.97, 6.27], [7.2, 6.88, 6.26], [5.07, 0.16, 4.82], [9.1, 6.12, 2.55], [3.55, 8.53, 11.0], [2.1, 4.75, 7.57], [1.74, 3.3, 0.2], [8.99, 9.57, 4.33], [11.26, 2.93, 9.07], [7.03, 3.29, 7.99], [8.76, 5.69, 10.33], [4.69, 4.7, 5.37], [4.5, 5.19, 10.04], [9.06, 0.41, 10.42], [0.43, 8.37, 2.13], [0.25, 7.89, 5.91], [4.17, 8.62, 7.47], [0.72, 6.48, 10.39], [9.98, 5.08, 6.51], [4.62, 0.39, 10.43], [1.12, 11.19, 7.86], [0.83, 11.08, 11.27], [7.43, 0.19, 1.86], [11.28, 0.93, 2.88], [6.27, 8.39, 2.17], [0.6, 4.69, 3.75], [7.76, 2.84, 4.33]], "O": [[9.47, 1.24, 1.13], [2.91, 0.28, 6.07], [9.39, 4.45, 4.21], [11.48, 3.16, 1.97], [10.61, 7.2, 0.47], [8.27, 5.55, 8.08], [1.32, 8.66, 11.47], [9.7, 9.38, 2.13], [5.22, 9.96, 9.49], [10.73, 0.55, 8.55], [9.24, 0.51, 3.93], [5.48, 10.41, 6.56], [5.36, 2.54, 4.57], [10.35, 10.3, 11.14], [8.09, 10.5, 9.07], [8.8, 10.51, 6.62], [11.6, 1.73, 11.16], [4.87, 5.28, 3.03], [2.45, 4.18, 2.23], [8.9, 8.1, 9.88], [10.94, 6.89, 3.66], [6.23, 1.03, 8.71], [5.01, 0.56, 2.47], [11.37, 5.32, 8.48], [0.63, 5.64, 5.93], [2.78, 6.96, 8.87], [5.63, 7.33, 10.27], [11.2, 4.49, 11.14], [9.51, 7.81, 6.42], [2.68, 5.91, 0.05], [2.05, 4.05, 9.73], [2.86, 1.23, 0.58], [6.78, 4.4, 10.16], [4.26, 7.75, 1.41], [2.53, 3.7, 5.25], [6.91, 2.64, 2.11], [9.45, 3.0, 7.27], [4.89, 6.98, 6.18], [0.37, 0.09, 5.6], [2.54, 11.01, 9.65], [4.64, 4.29, 7.86], [6.99, 4.48, 5.87], [1.94, 6.79, 3.13], [1.19, 10.81, 1.85], [0.27, 9.51, 4.23], [7.34, 1.11, 6.24], [7.7, 7.52, 3.91], [6.8, 1.17, 11.44], [2.14, 9.36, 6.33], [7.07, 8.49, 7.91], [8.58, 4.34, 0.81], [1.19, 2.32, 7.41], [11.31, 9.23, 7.96], [2.19, 0.92, 3.61], [4.11, 10.46, 0.47], [8.97, 2.81, 10.37], [6.91, 10.29, 3.49], [11.61, 2.5, 4.71], [7.87, 7.29, 0.81], [3.52, 10.2, 3.63], [4.94, 3.47, 0.14], [7.44, 9.84, 0.09]]}}, "density": {"method": "The volume that VASP's r²SCAN+rVV10 gave after the learned potential's quench.", "known_error": "It was 4% from the measured density (root mean square) in 45 oxide glasses and dense films.", "g_per_cm3": 6.93}, "thermal_conductivity": {"method": "Calculated by the harmonic theory of Allen and Feldman, in r²SCAN+rVV10 without spin, by our plane-wave PAW DFT code. That relaxed the cell's atoms again at its volume, to 0.003 eV/Å, and found its force constants by perturbation theory, at 500 eV and Γ. They were interpolated to 4×4×4 wavevectors, with the long-ranged forces of the Born charges. A mode's diffusivity sums its couplings to the others by the heat flux, and we gave that sum's delta function a Gaussian's standard deviation of 0.83 meV, which is four spacings of the lower half of the modes. The modes have Bose–Einstein statistics, and the structure is frozen at every temperature. Anharmonicity, the long free paths of sound waves, any electrons' heat and a film's interfaces are left out.", "known_error": "It usually reads low, and it failed its check on films. For about 55 bulk oxide glasses at room temperature, it gave a median 0.8 of the measured value, and 0.65 to 1.1 for eight in ten. About a quarter of those were measured as diffusivities, which we multiplied by our own heat capacities. For 19 oxide and nitride films the median was 0.8 too, but that range was 0.5 to 1.6, and it predicted the changes between one laboratory's films no better than assuming none. In–Zn and In–Ga–Zn oxides read 0.45 to 0.75, and no oxide of Hf or Zr could be checked. Other temperatures are nearly unchecked, and the cold values can be much lower still, as Si₃N₄'s was at 100 K.", "at_300_k_w_per_m_k": 0.761, "along_x_y_and_z_at_300_k_w_per_m_k": [0.724, 0.719, 0.839], "by_temperature_w_per_m_k": {"100 K": 0.436, "150 K": 0.573, "200 K": 0.663, "250 K": 0.721, "300 K": 0.761, "400 K": 0.806, "500 K": 0.83, "600 K": 0.844}}, "dielectric_response": {"method": "Perturbation theory in r²SCAN+rVV10 by our DFT code, on a shifted 2×2×2 mesh, with the ions' part from the harmonic modes at Γ. One soft mode can dominate that part in a cell.", "known_error": "These weren't themselves checked against measurements. In 356 oxide cells both constants were a median 2% above those of a method in VASP, whose static constant erred by about 25% against measured oxides. That one was 1.6 to 1.8 times too high for five of nine films with much La or Zr, and only 0.4 to 0.6 of the four highest measured constants, those of Nb₂O₅, SrTa₂O₆, LaLuO₃ and a bismuth borate.", "electronic_dielectric_constant": 4.25, "static_dielectric_constant": 29.3, "mean_born_charges_e": {"Hf": 4.6, "La": 4.11, "O": -2.6}}, "run_times": ["r²SCAN+rVV10 relaxation, perturbation theory with a field and Allen–Feldman sums in our DFT code (100 atoms): 796 s on 16 vCPUs (AMD EPYC)."]}